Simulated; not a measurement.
{"formula": "Zr6CuTe2", "space_group": "P-62m", "property": "surface energy and work function", "of": {"face": "(0 0 0 1)", "terminations": ["Zr3Cu, with Zr3Te2 at 1.91 Å beneath it as cut", "Zr3Te2, with Zr3Cu at 1.91 Å beneath it as cut"]}, "method": {"name": "r²SCAN on a slab", "program": "dft", "known_error": "In our r²SCAN tests, work functions were 0.2 eV too low on average and up to 0.7 (37 faces of 16 crystals), and five elements' mean surface energies within 21% of measurement; compounds' are untested."}, "notes": ["The surface stress is rough: in our test on one face of a metal, it went from 0.8 to 1.9 N/m with the mesh and the thickness.", "The cut breaks 17.7 Zr–Zr (3.31 to 3.32 Å), 11.8 Zr–Te (3.00 Å) and 5.9 Zr–Cu (2.65 Å) bonds per nm², for the two new faces together.", "The slab's two sides differ, so its energy and stress are their means, and any pair of numbers is in the order of the terminations.", "The slab is bare and stoichiometric. A learned potential (PET-OMat) chose its cut and starting positions, from which r²SCAN relaxed it, with its middle held. A reconstruction may have been missed, and no other thickness was tried.", "The values leave out spin–orbit coupling."], "structure": {"cell": {"a": 7.654, "c": 3.818}, "sites": [["Zr", "3f", 0.4078, 0, 0], ["Zr", "3g", 0.7604, 0, 0.5], ["Cu", "1a", 0, 0, 0], ["Te", "2d", "1/3", "2/3", 0.5]], "relaxed_in": "r²SCAN", "starting_structure": "a calculated one from the Alexandria database", "slab": {"atoms": 27, "thickness_A": 11.5, "surface_cell": {"a": 7.65, "b": 7.65, "gamma": 120.0}}}, "values": {"mean_surface_energy_J_per_m2": 1.65, "work_function_eV": [3.41, 3.4], "mean_tensile_surface_stress_averaged_over_directions_N_per_m": 1.0, "outer_atoms_move_out_from_slab_middle_A": [{"Zr": -0.26, "Cu": 0.04}, {"Zr": -0.16, "Te": 0.16}]}, "ground_state": {"method": "r²SCAN", "program": "dft", "energy_above_hull_meV_per_atom": 0, "magnetic_order": "none"}, "run_times": {"this_property": ["The learned potential PET-OMat, first guess at the structure, which DFT may not use (9 atoms): 9 s on 4 vCPUs (AMD EPYC).", "The learned potential PET-OMat, screening and relaxations of candidate slabs, 3 runs (at most 112 atoms): from 27 s (1 face) to 3.6 min (9 faces) on 16 vCPUs, summing to 5.1 min.", "r²SCAN relaxation in a fixed cell, 3 runs (cell with vacuum, 5 steps): from 26 s (18 atoms, 50 k-points) to 48 s (27 atoms, 30 k-points) on 16 vCPUs, summing to 1.7 min.", "r²SCAN single point, 3 runs (cell with vacuum): from 24 s (27 atoms, 64 k-points) to 52 s (27 atoms, 75 k-points) on 16 vCPUs, summing to 1.8 min.", "r²SCAN single point, 3 runs (9 atoms): from 26 s (1,088 k-points) to 87 s (1,200 k-points) on 4 vCPUs (AMD EPYC), summing to 3.3 min.", "Together these used 2.5 vCPU-hours.", "These runs were for 3 cuts of its faces together."]}}